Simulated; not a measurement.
{"formula": "Ca3ScPt4", "space_group": "P4/mmm", "property": "plasma frequency and Fermi velocity", "method": {"name": "r²SCAN", "program": "The DFT code and BoltzTraP2 26.3.1", "known_error": "In our tests on 28 metals, its plasma frequencies missed the measured ones by 13% in the median and were mostly too high, most of all in the magnets Fe and FeSn, at 1.7 and 2.6 times the measured."}, "notes": ["BoltzTraP2 interpolated the bands from 330 irreducible k-points. The sums over the Fermi surface are at 300 K, without spin–orbit coupling. The plasma frequency is Drude's, unscreened. All electrons are taken to have one mean free path λ, which isn't calculated. Correlations that make electrons heavier are left out."], "structure": {"cell": {"a": 3.375, "c": 14.067}, "sites": [["Ca", "1a", 0, 0, 0], ["Ca", "2g", 0, 0, 0.2528], ["Sc", "1b", 0, 0, 0.5], ["Pt", "2h", 0.5, 0.5, 0.128], ["Pt", "2h", 0.5, 0.5, 0.3946]], "relaxed_in": "r²SCAN", "starting_structure": "a calculated one from the Alexandria database"}, "values": {"plasma_frequency_eV": 4.93, "rms_fermi_velocity_1e5_m_per_s": 7.21, "resistivity_times_mean_free_path_1e-16_ohm_m2": 15.9, "lowest_plasma_frequency_eV": 4.48, "highest_plasma_frequency_eV": 5.14, "resistivity_times_mean_free_path_along_best_axis_1e-16_ohm_m2": 14.7, "resistivity_times_mean_free_path_along_worst_axis_1e-16_ohm_m2": 19.2}, "ground_state": {"method": "r²SCAN", "program": "dft", "energy_above_hull_meV_per_atom": 28, "magnetic_order": "none"}, "notes_on_the_results": {"notes": ["The plasma frequency is 5.14 eV in the ab plane and 4.48 along c, with a root mean square of 4.93. On their own k-mesh, these sums have 0.36 states per eV and atom at the Fermi level.", "The resistivity times λ is 14.7 × 10⁻¹⁶ Ω m² in the ab plane and 19.2 along c, with a harmonic mean of 15.9."]}, "run_times": {"this_property": ["r²SCAN single point with band energies, 2 runs (8 atoms, 256 k-points): 17 s (bands at 63 k-points) and 17 s (bands at 144 k-points) on 4 vCPUs (AMD EPYC).", "r²SCAN single point with band energies, 3 runs (8 atoms, 256 k-points): from 10 s (bands at 330 k-points) to 12 s (bands at 320 k-points) on 16 vCPUs (AMD EPYC), summing to 33 s.", "BoltzTraP2, band interpolation and Boltzmann transport, 3 runs (8 atoms, 7 bands): from 20 s (63 irreducible k-points) to 22 s (330 irreducible k-points) on 4 vCPUs (AMD EPYC), summing to 62 s.", "Together these used 15 vCPU-minutes."]}}